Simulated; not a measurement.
{"formula": "ScIrAs", "space_group": "P-62m", "property": "electric field gradients and quadrupole couplings", "method": {"name": "r²SCAN", "program": "dft", "known_error": "These runs use's own PAW data, which differ from the ground state's."}, "notes": ["The gradients are for atoms at rest. Vzz is the tensor's principal value of largest size. A coupling is the size of eQVzz/h, for the isotope's tabulated quadrupole moment Q (Stone, IAEA, INDC(NDS)-0833, 2021). A site's number counts its element's sites in the structure's order.", "Spin–orbit coupling is left out, which can move the gradients at and beside Ir. In our tests it moved some heavy elements' by next to nothing, and Bi's in Bi₂Se₃ by over half."], "caution": "Some of these results are doubtful; see the notes after them.", "structure": {"cell": {"a": 6.51, "c": 4.023}, "sites": [["Sc", "3f", 0.4224, 0, 0], ["Ir", "3g", 0.7534, 0, 0.5], ["As", "1a", 0, 0, 0], ["As", "2d", "1/3", "2/3", 0.5]], "relaxed_in": "r²SCAN", "starting_structure": "a calculated one, made by putting other elements into a structure from the Materials Project or the Crystallography Open Database and relaxing it with the learned potential PET-OMat"}, "values": {"sites": {"Sc": {"Vzz_1e21_V_per_m2": -1.29, "asymmetry": 0.85, "isotope": "45Sc", "quadrupole_coupling_size_MHz": 6.87, "highest_NQR_line_MHz": 1.36}, "Ir": {"Vzz_1e21_V_per_m2": -6.49, "asymmetry": 0.43, "Vzz_axis": "along c", "isotope": "191Ir", "quadrupole_coupling_size_MHz": 128, "highest_NQR_line_MHz": 66.0}, "As1": {"Vzz_1e21_V_per_m2": 1.71, "asymmetry": 0.0, "isotope": "75As", "quadrupole_coupling_size_MHz": 12.9, "highest_NQR_line_MHz": 6.43}, "As2": {"Vzz_1e21_V_per_m2": -7.91, "asymmetry": 0.0, "isotope": "75As", "quadrupole_coupling_size_MHz": 59.5, "highest_NQR_line_MHz": 29.8}}}, "ground_state": {"method": "r²SCAN", "program": "dft", "energy_above_hull_meV_per_atom": 25, "magnetic_order": "none"}, "notes_on_the_results": {"notes": ["By Löwdin's projections in the DFT code, Ir's d orbitals hold 8.14 electrons, and dxy + dx²−y² − (dxz + dyz)/2 − dz² is −0.26, with z along the axis of Vzz. These counts move charge from anions to cations, so they compare only between sites with like neighbours, and to about 0.03 electron. A positive imbalance makes Vzz more positive, but uneven p orbitals, which aren't counted, often outweigh it.", "The gradient at Ir is less sure than the known error says.", "At Sc, As1 and As2, a coarser mesh of k-points may change the gradient by up to a quarter, or by 0.04 × 10²¹ V/m² where it is small.", "Where the asymmetry is near 1, Vzz's sign and axis say little."]}, "run_times": {"this_property": ["r²SCAN single point with electric field gradients (9 atoms, 3,380 k-points): 83 s on 4 vCPUs (Intel Xeon).", "r²SCAN single point with electric field gradients on a coarser k-mesh as a check (9 atoms, 1,600 k-points): 80 s on 4 vCPUs (Intel Xeon).", "r²SCAN single point (9 atoms, 768 k-points): 26 s on 4 vCPUs (AMD EPYC).", "Together these used 13 vCPU-minutes."]}}